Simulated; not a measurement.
{"formula": "Ag2HgSnTe2S2", "space_group": "C2", "property": "point defect", "of": {"defect": "S vacancy"}, "method": {"name": "HSE06 supercell at one k-point, with the atoms held where r²SCAN+rVV10 left them after a search in PBEsol, and corrected for its size", "program": "VASP 6.6.1, with our DFT code for the band gap and the permittivities, and pydefect 0.10.1 for the correction", "known_error": "Seven anion vacancies' levels were 0.5 eV from measured ones on average."}, "notes": ["Charges from +2 to 0 were calculated, in a supercell of 48 atoms whose images lie 11.4 Å apart. There, at one mean-value k-point, away from Γ, VASP relaxed seven defect structures with PBEsol, and then, with r²SCAN+rVV10, the best at each charge that the defect held. A relaxation stops, often at its first step in the second functional, once it is predicted to gain under 4 meV more in the first or 8 meV in the second, and that gain is counted. One that runs out of steps may have up to 50 meV left. The size correction (after Kumagai and Oba) uses a static permittivity of 13.5 to 17.2 by axis, from our DFT code's perturbation theory with r²SCAN. That functional gives this crystal a direct gap of only 0.26 eV, so the permittivity is a rough one, from a coarse k-mesh that avoids the points of high symmetry.", "Only the nearest neighbours are listed, so longer bonds may be left out.", "The remaining notes are on the crystal's structure and ground state.", "The ground state's two gaps alone don't show whether spin–orbit coupling has inverted the bands.", "r²SCAN+rVV10 puts Cu's and Ag's filled d levels too high, so such a compound's gap is typically 0.6 to 1.1 eV too narrow, and can close."], "caution": "Some of these results are doubtful; see the notes after them.", "structure": {"cell": {"a": 13.695, "b": 6.025, "c": 6.037, "beta": 115.1}, "sites": [["Ag", "4c", 0.247, 0, 0.3164], ["Hg", "2a", 0, 0.5451, 0], ["Sn", "2b", 0, 0.0584, 0.5], ["Te", "4c", 0.1405, 0.7852, 0.8666], ["S", "4c", 0.1143, 0.2687, 0.3588]], "relaxed_in": "r²SCAN+rVV10", "starting_structure": "a calculated one from the Open Quantum Materials Database"}, "values": {"host_band_gap_eV": 0.65}, "ground_state": {"method": "r²SCAN+rVV10", "program": "our DFT code", "energy_above_hull_meV_per_atom": 59, "magnetic_order": "none"}, "notes_on_the_results": {"notes": ["VASP then ran HSE06 on three of the defect's structures and on the perfect cell, with the atoms held. Those are the states that were stable in r²SCAN or might become so, and the hybrid hasn't tested any other charge. The valence-band top is the perfect cell's highest level, moved by r²SCAN's step from its k-point to the true top, and the gap of 0.7 eV is HSE06's by our DFT code. These values leave out spin–orbit coupling, which narrows the ground state's gap by 0.07 eV.", "A carrier is widely spread in the hybrid. In so small a cell its exchange with itself and the size correction then make its level too deep, so that isn't settled.", "As the Fermi level rises through the gap, the defect's charge seems to go from +1 to 0. (+1/0) isn't settled, and came out 0.06 eV above the valence-band top and 0.59 eV below the conduction-band bottom. No negative state was found to be stable in the gap.", "Counting from the valence-band top, the study from r²SCAN+rVV10's energies, in the same gap, has no level in the gap.", "At a charge of +1, with one unpaired electron and 42% of the atoms' spin on two Te and one Sn, one Ag atom nearby moves 1.0 Å away from the site, and then has 1 S at 2.39 Å and 2 Te at 2.68 to 2.78 Å, while one other Ag atom moves 0.9 Å away from the site. At a charge of 0, its nearest Sn (at first 2.43 Å away) moves about 0.55 Å inwards, its 2 nearest Ag (at first 2.50 to 2.53 Å away) move by 0.7 to 0.9 Å outwards, and its nearest Hg (at first 2.65 Å away) moves about 0.5 Å outwards.", "At a charge of +1 a carrier has a wide orbital, which in so small a cell gains up to 0.10 eV too much by exchange with itself, so it may be bound that much less.", "No run was made at a negative charge, since the search stops where PBEsol shows no level of the defect's own for more electrons, so such a state isn't ruled out."]}, "run_times": {"this_property": ["Our DFT code, r²SCAN single point, 2 runs (8 atoms): 6 s (48 k-points) and 18 s (200 k-points) on 4 vCPUs (AMD EPYC).", "Our DFT code, r²SCAN single point with band energies (8 atoms, 96 k-points, bands at 194 k-points): 19 s on 16 vCPUs (AMD EPYC).", "Our DFT code, r²SCAN single point with band energies, 3 runs (8 atoms, 96 k-points): from 13 s (bands at 6 k-points) to 19 s (bands at 16 k-points) on 4 vCPUs (AMD EPYC), summing to 48 s.", "Our DFT code, HSE06 single point with band energies, 2 runs (8 atoms, 75 k-points): 2.7 min (bands at 5 k-points) and 2.9 min (bands at 2 k-points) on 16 vCPUs.", "Our DFT code, HSE06 single point (8 atoms, 75 k-points): 60 s on 16 vCPUs (AMD EPYC).", "Our DFT code, r²SCAN single point with band energies (8 atoms, 75 k-points, bands at 4 k-points): 10 s on 4 vCPUs (AMD EPYC 9R45).", "Our DFT code, r²SCAN DFPT permittivity and Born charges with their ground state (8 atoms, 48 k-points): 8.1 min on 4 vCPUs (Intel Xeon 6975P-C).", "Our DFT code, r²SCAN DFPT Γ-point phonons with their ground state (8 atoms, 48 k-points): 46 min on 4 vCPUs (AMD EPYC).", "pydefect, finite-size charge corrections, 8 runs: 2 to 3 s each on 4 vCPUs, summing to 18 s.", "Its runs, timed or not, include those on the perfect crystal, and the semilocal search for the defect's structures."]}}